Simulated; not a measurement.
{"formula": "SmPtGe", "space_group": "Pnma", "property": "relaxed structure and formation energy", "method": {"name": "r²SCAN", "program": "our DFT code", "known_error": "On compounds of trivalent lanthanides with 4f in the core in our tests, it missed measured volumes by 1.5% and five formation enthalpies by 0.1 eV per atom on average. Its competing phases and elements may have used any of our builds. Put on one zero, their energies agreed within 0.13 meV per atom in nine of ten, but about one magnetic run in fifty ended in another state."}, "notes": ["A learned potential took the relaxation's first steps, and DFT finished it. No distortion of lower symmetry was looked for, except any that an order of spins or orbitals brings, so the crystal may be unstable against one.", "The values with spin–orbit coupling rest on a further run, with no atom moved. All the others leave it out. In our tests on six compounds, our DFT code and VASP differed by 0.01 eV per atom on average in the coupling's effect on the formation energy. The coupling's change in the states at the Fermi level is from a coarse mesh of k-points, which in our tests left it up to 0.06 per eV per atom off.", "The hull is built from a list of measured and predicted phases of these elements, in the same method. Most of those were relaxed by a learned potential and then loosely by DFT, which in a few left the potential's cell as it was.", "The states at the Fermi level are averaged over about 0.1 eV.", "The formation energy is relative to rhombohedral Sm, fcc Pt and diamond Ge.", "Sm is calculated as trivalent, with its 4f electrons held in the core, so their moment and levels are left out. Its PAW file is pslibrary's, regenerated with an added f projector that was set by agreement with VASP.", "Holding 4f in the core leaves false steps in formation energy from one lanthanide to the next. The energy above the hull mostly cancels these steps. A frozen 4f shell overstates the lanthanides' contraction.", "Its values with spin–orbit coupling are our DFT code's without it, plus the changes that VASP finds in r²SCAN, since our DFT code can't add it with our PAW files that hold 4f electrons in the core."], "values": {"formation_energy_eV_per_atom": -1.201, "energy_above_hull_meV_per_atom": 16, "band_gap_eV": 0.0, "states_at_fermi_level_per_eV_per_atom": 0.46, "unenhanced_sommerfeld_coefficient_mJ_per_K2_per_mol_of_atoms": 1.1, "density_g_per_cm3": 11.48, "volume_Å3_per_atom": 20.16, "magnetic_order_without_4f_moments": "none", "formation_energy_with_spin_orbit_eV_per_atom": -1.183, "band_gap_with_spin_orbit_eV": 0.0, "states_at_fermi_level_with_spin_orbit_per_eV_per_atom": 0.48, "dimensions_of_bonding": 3, "is_polar": false, "nearest_neighbours_Å": {"Pt–Ge": 2.56, "Sm–Pt": 3.05}, "neighbours": {"Sm": "6 Pt at 3.05 to 3.26 Å, 6 Ge at 3.05 to 3.24 Å and 4 Sm (2 at 3.67 and 2 at 3.82 Å)", "Pt": "4 Ge (2 at 2.56, 1 at 2.62 and 1 at 2.83 Å) and 6 Sm at 3.05 to 3.26 Å", "Ge": "4 Pt (2 at 2.56, 1 at 2.62 and 1 at 2.83 Å) and 6 Sm at 3.05 to 3.24 Å"}, "shortest_distances_of_other_pairs_Å": {"Ge–Ge": 3.75, "Pt–Pt": 3.89}, "lowest_mixture_of_other_formulas": [{"formula": "Sm3Pt2Ge3", "space_group": "Cmcm", "share_of_atoms": 0.667, "formation_energy_eV_per_atom": -1.153, "structure_is_from": "Alexandria"}, {"formula": "SmPt2Ge", "space_group": "Pnma", "share_of_atoms": 0.333, "formation_energy_eV_per_atom": -1.086, "structure_is_by_analogy": true}], "energy_above_that_mixture_meV_per_atom": -71}, "structure": {"cell": {"a": 7.199, "b": 4.402, "c": 7.633}, "sites": [["Sm", "4c", 0.0041, 0.25, 0.2046], ["Pt", "4c", 0.2962, 0.25, 0.9159], ["Ge", "4c", 0.189, 0.25, 0.5876]], "relaxed_in": "r²SCAN", "before_relaxation": {"source": "a calculated one from the Materials Project", "space_group": "Pnma", "cell": {"a": 7.198, "b": 4.408, "c": 7.629}, "sites": [["Sm", "4c", 0.0039, 0.25, 0.2043], ["Pt", "4c", 0.2965, 0.25, 0.9159], ["Ge", "4c", 0.1882, 0.25, 0.5871]]}}, "notes_on_the_results": {"notes": ["The crystal lies 16 meV per atom above another structure of this formula, one from the Materials Project in space group Pmmn. That structure has a formation energy of −1.217 eV per atom and 20.2 Å³ per atom, and is listed with 24 atoms in its primitive cell. On its own mesh of k-points, that structure's gap is zero in r²SCAN. The Materials Project or the COD lists a sample in that space group.", "No lower state came from starting with parallel or opposed spins."]}, "run_times": {"relaxation_and_ground_state": ["The learned potential PET-OMat, first guess at the structure, which DFT may not use (12 atoms): 10 s on 4 vCPUs (AMD EPYC).", "Our DFT code, r²SCAN single point, 9 runs (12 atoms): from 10 s (144 k-points, light settings) to 27 s (144 k-points, spin-polarised, light settings) on 4 vCPUs (AMD EPYC), summing to 3.0 min.", "Our DFT code, r²SCAN single point, 4 runs: from 9 s (12 atoms, 400 k-points) to 24 s (24 atoms, 72 k-points, spin-polarised, light settings) on 16 vCPUs (AMD EPYC), summing to 58 s.", "Our DFT code, r²SCAN relaxation (12 atoms, 160 k-points, 5 steps): 9 s on 16 vCPUs (AMD EPYC).", "Our DFT code, r²SCAN single point with band energies (12 atoms, 180 k-points, bands at 190 k-points): 17 s on 16 vCPUs (AMD EPYC)."]}}